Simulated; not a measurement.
{"formula": "RbHSO4", "space_group": "Pc", "property": "point defect", "of": {"defect": "F on O's site", "site": ["O", "2a", 0.8438, 0.4912, 0.9354]}, "method": {"name": "r²SCAN supercell at one k-point, searched from several starting structures in PBEsol, corrected for its size, and set against HSE06's band edges", "program": "VASP 6.6.1, with our DFT code for the band edges and the permittivity, and pydefect 0.10.1 for the correction", "known_error": "Twenty donors' levels were 0.15 eV from measured ones on average, but the seven deeper than 0.1 eV were 0.4 off and the worst 1.4, and localised holes were up to 0.8 eV too deep; formation energies were 0.5 eV off for Schottky and Frenkel pairs, nearly all in halides, and a like calculation of neutral oxygen vacancies was 0.8 eV off."}, "notes": ["The remaining notes are on the crystal's structure and ground state.", "The gap in r²SCAN is typically 20 to 30% too narrow, by our tests."], "caution": "Some of these results are doubtful; see the notes after them.", "values": {"host_band_gap_eV": 7.37, "stable_charges": [1, 0, -1], "transition_levels": [{"charges": "+1/0", "above_valence_band_eV": null, "below_conduction_band_eV": null}, {"charges": "0/-1", "above_valence_band_eV": 3.94, "below_conduction_band_eV": 3.43, "kind": "hole localised at the defect"}], "formation_energy_with_fermi_level_at_valence_band_top_eV": {"+1": -1.8, "0": 1.3, "-1": 5.24}, "formation_energy_with_fermi_level_in_mid_gap_eV": 1.3, "growth_for_these_energies": {"favours_the_defect": "most", "chemical_potentials_from_elements_at_0_K_eV": {"F": -2.74, "O": -1.8}, "in_equilibrium_with": ["H₂ gas at 1000 K and 1 bar", "solid RbSO₃F from the Materials Project"]}, "unpaired_electrons": {"+1": 0, "0": 1, "-1": 0}, "capture_of_a_carrier": {"charge_before": 0, "captures": "electron", "zero_phonon_line_eV": 3.43, "relaxation_energy_eV": 2.11, "mean_phonon_energy_meV": 78, "huang_rhys_factor": null, "classical_barrier_to_nonradiative_capture_eV": 0.21, "emission_peak_if_radiative_eV": 1.32, "emission_width_at_300_K_eV": 1.0}}, "structure": {"cell": {"a": 14.347, "b": 4.585, "c": 14.774, "beta": 120.9}, "sites": [["Rb", "2a", 0, 0.0139, 0], ["Rb", "2a", 0.2508, 0.4184, 0.3296], ["Rb", "2a", 0.5001, 0.1557, 0.7511], ["Rb", "2a", 0.7466, 0.4088, 0.579], ["H", "2a", 0.0035, 0.4313, 0.3046], ["H", "2a", 0.246, 0.0214, 0.0222], ["H", "2a", 0.4974, 0.4032, 0.0653], ["H", "2a", 0.7553, 0.0144, 0.2772], ["S", "2a", 0.2527, 0.4548, 0.0855], ["S", "2a", 0.4991, 0.0201, 0.9874], ["S", "2a", 0.7475, 0.4455, 0.3338], ["S", "2a", 0.997, 0.0084, 0.743], ["O", "2a", 0.0398, 0.2364, 0.3313], ["O", "2a", 0.0908, 0.0946, 0.7362], ["O", "2a", 0.1567, 0.4726, 0.5906], ["O", "2a", 0.215, 0.2211, 0.9947], ["O", "2a", 0.2911, 0.2993, 0.5492], ["O", "2a", 0.3397, 0.3263, 0.1823], ["O", "2a", 0.4004, 0.0961, 0.8892], ["O", "2a", 0.4972, 0.1922, 0.0797], ["O", "2a", 0.5011, 0.2828, 0.5177], ["O", "2a", 0.5973, 0.1054, 0.9883], ["O", "2a", 0.6596, 0.3179, 0.3426], ["O", "2a", 0.7105, 0.3031, 0.7617], ["O", "2a", 0.7831, 0.2167, 0.2775], ["O", "2a", 0.8438, 0.4912, 0.9354], ["O", "2a", 0.9096, 0.1176, 0.146], ["O", "2a", 0.9586, 0.2433, 0.7838]], "relaxed_in": "r²SCAN", "starting_structure": "a calculated one from the Materials Project"}, "ground_state": {"method": "r²SCAN", "program": "our DFT code", "energy_above_hull_meV_per_atom": 0, "magnetic_order": "none"}, "notes_on_the_results": {"notes": ["Charges from +1 to −1 were calculated, in a supercell of 112 atoms whose images lie 9.2 Å apart. There, at one mean-value k-point, away from Γ, VASP relaxed twelve defect structures with PBEsol, and then, with r²SCAN, the best at each charge that the defect held. A relaxation stops, often at its first step in the second functional, once it is predicted to gain under 4 meV more in the first or 8 meV in the second, and that gain is counted. One that runs out of steps may have up to 50 meV left. The size correction (after Kumagai and Oba) uses a static permittivity of 4.5 to 5.7 by axis. Of three sites it is on the one that is lowest at a charge of +1, by 0.21 and 0.36 eV in PBEsol. Its other charges were started only there, and on another site its levels may differ. Of the 16 sites that O has, only three were calculated.", "Aligned by the mean electrostatic potential, HSE06's valence-band top lies 0.85 eV below r²SCAN's, and its conduction-band bottom 0.31 eV above r²SCAN's, whose gap is 6.22 eV with the supercell's settings. Unless it is said below, a deep level stays put while those edges move, so its depth changes by that edge's shift.", "The level (+1/0) isn't settled, since if the localised hole comes out too deep, it comes out too near the valence band. The crossing (+1/−1) doesn't depend on that, and lies 3.52 eV above the valence-band top. At the level (0/−1) the hole is localised on and around one S (one with 3 O neighbours). Its energy is taken from the orbital that it empties, in the distorted cell with that orbital filled, since r²SCAN would spread it out, and moves with the valence-band top from r²SCAN to HSE06.", "At a charge of +1, it has 1 S at 1.61 Å, where O had 1 S at 1.46 Å. At a charge of −1, it has 1 S at 2.56 Å, 3 Rb at 2.57 to 2.71 Å, 1 H at 2.97 Å and 2 O at 2.97 to 3.01 Å, where O had 1 S at 1.46 Å, 2 O at 2.43 Å and 1 H at 3.03 Å, and lies 1.0 Å off the site. At a charge of 0 the defect has the localised hole. 33% of its orbital is on one S, with 28% on one F and 35% in all on three O nearby. The S's 3 bonds to O, of 1.47 to 1.63 Å, shorten by between 0.02 and 0.09 Å. Of the atoms that hold it, one F and one O close from 4.09 to 3.45 Å. Another bond of 1.12 Å, between one H and one O, lengthens by 0.44 Å.", "At a charge of 0 the defect can capture an electron from the conduction-band bottom, which frees 3.43 eV. The atoms then move, by 6.3 amu^½ Å in mass-weighted distance, and give 2.11 eV to phonons, so the emission peaks at 1.32 eV. Of that relaxation, 0.39 eV is the correction for the cell's size, mostly for the ions' polarisation beyond it. The motion and its forces are only those within the cell. By the forces that set off that motion, the phonons' mean energy is 78 meV, and so the Huang–Rhys factor is 27. That makes the band 0.95 eV wide at half its height in the cold, and 1.00 eV at 300 K. The two states' parabolas cross 0.21 eV up, which is the classical barrier to capture without light. Any error in HSE06's gap passes into these energies. Stiff modes rule the phonons' mean energy, and far softer ones the atoms' motion, so that Huang–Rhys factor can't be trusted. In our tests in GaN, this method's emission peaks were 0.15 to 0.9 eV too low.", "At a charge of +1 at least one starting structure didn't settle, or rearranged the whole cell, and is left out.", "By this method a hole also traps itself in the perfect crystal, by 1.24 eV, so no more than the rest of its depth binds it to the defect.", "These numbers aren't settled, and are only for information. Counted from the valence-band top, the runs put the level (+1/0) at 3.10 eV.", "F₂, H₂ and O₂ are taken as no richer than at 1000 K and 1 bar, and all else is at 0 K. With the Fermi level less than 1.80 eV above the valence-band top, or less than 2.13 eV below the conduction-band bottom, its energy is below zero, so it would form until it had pushed the Fermi level back.", "The charge 0 may not be stable, since its hole moves with a band edge that may lie far beyond HSE06's. Only the nearest neighbours are listed, so longer bonds may be left out. HSE06 often makes so wide a gap too narrow, by a few tenths of an eV or, in the widest, by over 2 eV, so levels may lie further from one edge or both than is given, and one just inside the true gap may be missed. The edges' error also passes into the formation energies of charged states, and of those with a shallow or localised carrier."]}, "run_times": {"this_property": ["Our DFT code, r²SCAN single point (56 atoms, 15 k-points): 24 s on 16 vCPUs (Intel Xeon).", "Our DFT code, HSE06 single point (56 atoms, 12 k-points): 4.9 min on 32 vCPUs (Intel Xeon).", "Our DFT code, r²SCAN single point with band energies (56 atoms, 36 k-points, bands at 4 k-points): 26 s on 16 vCPUs (AMD EPYC).", "Our DFT code, r²SCAN DFPT Γ-point phonons, permittivity and Born charges with their ground state (56 atoms, 15 k-points, further k-points of its own for the field's response): 13 min on 16 vCPUs (Intel Xeon).", "pydefect, finite-size charge corrections, 14 runs: 2 to 3 s each on 4 vCPUs, summing to 30 s.", "Its runs, timed or not, include those on the perfect crystal, and any on an element, but not those behind its hull of competing phases."]}}